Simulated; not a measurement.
{"material": "amorphous SiO₂/largely crystalline HfO₂ with an oxide layer of 75% Mo and 25% Ta", "family": "dipole layers between amorphous silica and largely crystalline hafnia", "design": {"dopant": "Ta", "codopant": "Mo", "share": 75}, "added_cations_1e14_per_cm2": {"Mo": 5.44, "Ta": 1.81}, "method": "Learned potentials made this structure. NEP89 quenched the two films, and PET-MAD relaxed them, and then, with every mass set to 25 u, melted the middle of the stack at 5000 K, held it at 3200 K for 4.5 ps, cooled it to 1400 K in 9 ps and then to 100 K, and relaxed it. r²SCAN at 500 eV (PAW, Γ point, dipole correction) then relaxed it for up to 12 steps, towards 0.12 eV/Å. Atoms tagged 0 stayed where the potentials put them, and those tagged 2 moved as one body. The undoped stacks' and crystalline oxides' values were calculated beforehand in the DFT code, with the same PAW files. A threshold shift is the vacuum step of a blank, which is the same stack with a layer of HfO₂, less this stack's.", "check_against_measurements": "This method missed its check: for six elements, differences between mean shifts were 0.32 V off, where 0.25 was allowed and predicting no change gives 0.44. That supports a large change's direction, and not its size. The other quantities are unchecked. No measured shift was compared for Mo.", "limits": "There is no silicon channel, gate metal or fixed charge, and the layer was put at the interface by hand. The potentials have no explicit long-range electrostatics. PET-MAD's energies favour large dipoles more than r²SCAN's do, so it probably exaggerates differences between layers. The slab's free faces can set its gap. The melt's height is fixed by an assumed volume for each oxide, which the added thickness mostly repeats.", "note": "This is one small glass. Its step scatters from glass to glass by 0.6 to 1.2 V, depending on the layer, so only the mean of many is a prediction. A state's shares are as the DFT code divides it among the atoms, and another division would give other shares.", "zero_of_the_shifts": "The blank only adds HfO₂ to HfO₂, which should shift nothing, yet its vacuum step lies 0.26 ± 0.05 V from that of the stack with no layer, for an unknown cause. So the zero of these shifts is unsure by about that much, and those from the blank were mostly more negative than the measured ones.", "threshold_shift_of_all_cells_V": {"mean": -0.42, "standard_error": 0.08, "cells": 127, "mean_from_the_stack_with_no_layer": -0.156}, "r2SCAN": {"vacuum_step_hafnia_less_silica_eV": -0.884, "slab_gap_eV": 1.909, "highest_filled_state_shares": {"Si": 0.0, "O": 0.95, "Hf": 0.05, "Ta": 0.0, "Mo": 0.0}, "lowest_empty_state_shares": {"Si": 0.01, "O": 0.42, "Hf": 0.0, "Ta": 0.0, "Mo": 0.56}, "threshold_shift_V": -1.049, "largest_force_left_eV_per_angstrom": 0.098, "dopants": {"Mo": {"effective_coordination_number": 4.44, "oxygen_bond_angstrom": 1.823, "share_of_its_oxygens_on_Si": 0.21, "share_of_its_oxygens_on_Hf": 0.59}, "Ta": {"effective_coordination_number": 4.23, "oxygen_bond_angstrom": 1.885, "share_of_its_oxygens_on_Si": 0.11, "share_of_its_oxygens_on_Hf": 0.56}}, "Si_O_Si_bridges": 43, "oxygens_on_one_Si": 12, "O_O_bonds": 0}, "structure_from_the_learned_potentials": {"cell_angstrom": [10.5, 10.5, 30.0], "elements": "Si O O O O Si Si O O O Si O Si O O Si Si O Si Si O O O O O O O Si O O Si O O O O O O O Si O Si Si O O Si O Si O O O O Si O O O O Si O O O Si O O Si O O Si O O Si Si Si O Hf Hf O O O O O O O O Hf O Hf O O O O O Hf O Hf O Hf O O O O O Hf Hf O O Hf Hf O O O O O Hf Hf O O O O Hf Hf O O O O Hf Hf O O O O Hf Hf O O Hf Hf O Hf Hf O O O Hf O Ta O O O O Mo Ta Mo O O O O Mo O O O O O Mo O O O O O Mo O Mo O O O O", "tags": "0000010110110111001010101011001011000011011001010110110111100001101001002212221211111122212121211221211122121112221111221221121112222221122122111111111111111111111111111111111", "positions_angstrom": [[2.89, 8.423, 5.582], [7.888, 6.806, 5.93], [8.286, 2.009, 6.908], [9.665, 8.575, 5.434], [4.387, 8.602, 5.006], [9.928, 7.809, 11.804], [6.776, 9.222, 8.463], [6.409, 1.913, 10.32], [8.527, 4.639, 15.932], [8.072, 8.752, 7.6], [1.708, 0.49, 11.9], [1.432, 5.349, 13.357], [1.938, 3.24, 6.649], [9.181, 6.534, 12.6], [3.62, 8.888, 19.374], [9.272, 5.986, 9.655], [1.843, 8.073, 8.123], [3.144, 2.26, 6.169], [7.717, 6.11, 12.04], [1.388, 6.0, 6.124], [7.337, 0.082, 9.053], [4.971, 0.527, 5.417], [2.881, 1.65, 11.551], [1.742, 9.541, 5.225], [8.009, 5.432, 10.576], [8.966, 5.626, 8.118], [9.463, 7.513, 10.207], [5.143, 2.363, 20.112], [0.643, 9.047, 7.582], [0.4, 2.81, 6.345], [10.285, 1.353, 10.013], [2.182, 4.626, 5.886], [4.339, 8.71, 11.16], [3.881, 3.546, 19.466], [7.006, 9.18, 5.172], [5.868, 2.868, 5.861], [1.496, 6.551, 7.655], [10.315, 5.756, 5.826], [2.627, 8.226, 11.307], [6.361, 8.21, 9.62], [8.16, 8.385, 6.005], [7.369, 0.634, 10.547], [8.877, 1.136, 10.806], [10.125, 0.452, 5.954], [8.85, 5.644, 6.495], [8.609, 0.574, 14.5], [0.329, 9.528, 6.044], [2.248, 8.229, 9.669], [4.987, 1.571, 7.92], [0.218, 5.251, 9.771], [3.2, 6.74, 11.83], [9.874, 1.693, 6.926], [0.378, 2.809, 10.337], [6.721, 10.007, 11.57], [2.157, 7.042, 5.146], [6.693, 7.414, 12.053], [5.899, 8.546, 11.148], [2.307, 4.413, 10.841], [8.775, 0.69, 21.195], [5.635, 9.435, 7.336], [4.702, 1.822, 6.328], [6.578, 3.609, 8.222], [3.113, 8.473, 7.199], [1.227, 4.006, 9.669], [0.835, 0.262, 10.56], [1.97, 3.516, 8.234], [2.534, 5.354, 12.184], [10.328, 1.296, 8.411], [8.047, 4.34, 6.031], [5.66, 2.568, 9.045], [7.188, 3.207, 6.753], [5.518, 9.542, 5.723], [3.574, 2.048, 23.166], [0.073, 0.578, 24.559], [0.172, 10.406, 20.992], [7.069, 2.048, 23.17], [5.318, 4.535, 24.936], [5.324, 6.976, 24.986], [5.37, 8.737, 21.258], [5.325, 9.785, 24.932], [0.536, 7.802, 14.84], [8.873, 7.718, 18.003], [8.526, 8.47, 21.278], [3.753, 10.169, 20.854], [10.477, 1.705, 19.806], [0.091, 4.712, 20.686], [0.07, 4.576, 22.979], [0.068, 7.299, 23.173], [0.078, 9.827, 22.974], [7.713, 0.63, 19.023], [1.826, 9.782, 24.93], [10.099, 3.994, 17.317], [3.571, 4.576, 22.98], [3.554, 4.989, 20.856], [0.071, 2.05, 23.172], [7.152, 4.744, 20.779], [7.252, 6.36, 19.439], [3.571, 7.297, 23.176], [8.819, 4.535, 24.934], [7.004, 8.826, 19.203], [7.076, 7.295, 23.167], [7.74, 9.373, 13.933], [5.245, 7.499, 19.431], [1.807, 3.438, 21.256], [1.825, 1.724, 24.982], [3.574, 0.578, 24.557], [2.144, 2.3, 19.515], [8.817, 6.98, 24.994], [8.996, 4.167, 19.131], [1.776, 0.828, 18.0], [8.783, 3.312, 21.303], [3.577, 9.822, 22.975], [7.072, 5.829, 24.563], [8.82, 3.165, 23.461], [5.388, 5.911, 20.894], [8.894, 5.897, 21.158], [0.919, 0.046, 15.212], [3.038, 6.811, 15.338], [7.07, 0.58, 24.561], [8.821, 8.415, 23.458], [5.223, 3.42, 21.424], [1.819, 4.532, 24.934], [8.825, 9.788, 24.926], [10.48, 6.418, 19.389], [1.815, 7.616, 19.691], [1.821, 8.413, 23.458], [1.714, 5.981, 21.046], [1.943, 8.766, 21.352], [8.125, 8.657, 15.646], [5.319, 1.728, 24.989], [5.32, 3.168, 23.461], [5.324, 8.413, 23.46], [1.815, 6.974, 24.988], [7.072, 9.825, 22.978], [0.067, 5.828, 24.564], [7.11, 10.067, 20.836], [5.603, 0.918, 21.023], [1.822, 3.166, 23.459], [3.568, 5.827, 24.566], [9.999, 10.132, 17.28], [8.819, 1.728, 24.988], [7.072, 4.573, 22.979], [8.022, 9.519, 17.447], [10.435, 8.901, 19.768], [10.285, 1.41, 14.55], [0.185, 2.658, 15.863], [8.992, 2.228, 17.756], [3.769, 4.353, 12.787], [1.01, 7.737, 11.81], [1.3, 9.978, 16.969], [4.955, 9.091, 16.124], [4.127, 2.93, 11.709], [1.504, 8.366, 17.683], [2.003, 0.776, 20.927], [4.005, 1.269, 19.452], [5.248, 7.706, 17.354], [1.425, 6.37, 14.995], [7.09, 5.046, 13.106], [9.153, 3.024, 13.699], [0.816, 1.333, 12.952], [9.18, 9.05, 12.518], [6.652, 2.957, 19.568], [8.863, 7.358, 19.755], [0.706, 5.414, 16.353], [1.026, 3.88, 18.772], [2.433, 9.636, 12.237], [3.224, 9.786, 16.248], [5.314, 2.219, 12.628], [8.675, 2.146, 19.522], [3.471, 6.409, 19.337], [7.84, 3.943, 14.449], [6.185, 10.254, 16.847], [5.743, 9.064, 14.379], [4.552, 3.385, 9.954], [6.654, 2.868, 14.95]]}, "structure_after_r2SCAN": {"cell_angstrom": [10.5, 10.5, 30.0], "elements": "Si O O O O Si Si O O O Si O Si O O Si Si O Si Si O O O O O O O Si O O Si O O O O O O O Si O Si Si O O Si O Si O O O O Si O O O O Si O O O Si O O Si O O Si O O Si Si Si O Hf Hf O O O O O O O O Hf O Hf O O O O O Hf O Hf O Hf O O O O O Hf Hf O O Hf Hf O O O O O Hf Hf O O O O Hf Hf O O O O Hf Hf O O O O Hf Hf O O Hf Hf O Hf Hf O O O Hf O Ta O O O O Mo Ta Mo O O O O Mo O O O O O Mo O O O O O Mo O Mo O O O O", "tags": "0000010110110111001010101011001011000011011001010110110111100001101001002212221211111122212121211221211122121112221111221221121112222221122122111111111111111111111111111111111", "positions_angstrom": [[2.89, 8.423, 5.582], [7.888, 6.806, 5.93], [8.286, 2.009, 6.908], [9.665, 8.575, 5.434], [4.387, 8.602, 5.006], [10.055, 7.745, 11.734], [6.776, 9.222, 8.463], [6.511, 1.914, 10.305], [8.864, 4.465, 15.848], [8.072, 8.752, 7.6], [1.741, 0.399, 11.838], [1.59, 5.36, 13.355], [1.938, 3.24, 6.649], [9.307, 6.507, 12.563], [4.018, 8.221, 18.961], [9.329, 5.936, 9.641], [1.843, 8.073, 8.123], [3.144, 2.26, 6.169], [7.839, 6.046, 12.046], [1.388, 6.0, 6.124], [7.338, 0.084, 9.032], [4.971, 0.527, 5.417], [2.919, 1.581, 11.64], [1.742, 9.541, 5.225], [8.105, 5.36, 10.584], [8.966, 5.626, 8.118], [9.558, 7.463, 10.156], [5.55, 1.706, 19.688], [0.643, 9.047, 7.582], [0.4, 2.81, 6.345], [10.357, 1.306, 10.006], [2.182, 4.626, 5.886], [4.422, 8.687, 11.167], [4.287, 2.887, 19.035], [7.006, 9.18, 5.172], [5.868, 2.868, 5.861], [1.496, 6.551, 7.655], [10.315, 5.756, 5.826], [2.726, 8.165, 11.267], [6.394, 8.191, 9.607], [8.16, 8.385, 6.005], [7.439, 0.61, 10.529], [8.956, 1.06, 10.792], [10.125, 0.452, 5.954], [8.85, 5.644, 6.495], [8.725, 0.245, 14.681], [0.329, 9.528, 6.044], [2.317, 8.216, 9.646], [4.987, 1.571, 7.92], [0.26, 5.19, 9.756], [3.344, 6.672, 11.737], [9.874, 1.693, 6.926], [0.444, 2.755, 10.366], [6.806, 9.969, 11.548], [2.157, 7.042, 5.146], [6.848, 7.365, 11.98], [5.981, 8.504, 11.151], [2.361, 4.353, 10.842], [9.198, -0.027, 20.773], [5.635, 9.435, 7.336], [4.702, 1.822, 6.328], [6.578, 3.609, 8.222], [3.113, 8.473, 7.199], [1.267, 3.955, 9.68], [0.958, 0.209, 10.436], [1.97, 3.516, 8.234], [2.655, 5.313, 12.141], [10.328, 1.296, 8.411], [8.047, 4.34, 6.031], [5.698, 2.54, 9.05], [7.188, 3.207, 6.753], [5.518, 9.542, 5.723], [3.999, 1.369, 22.753], [0.498, -0.101, 24.146], [0.591, 9.743, 20.598], [7.494, 1.368, 22.758], [5.744, 3.856, 24.523], [5.749, 6.297, 24.574], [5.766, 8.06, 20.877], [5.75, 9.106, 24.519], [1.012, 7.81, 14.922], [9.144, 7.171, 17.693], [8.877, 7.786, 20.831], [4.154, 9.492, 20.452], [10.887, 1.073, 19.455], [0.54, 4.052, 20.342], [0.495, 3.897, 22.566], [0.493, 6.62, 22.761], [0.504, 9.148, 22.562], [8.158, 0.05, 18.568], [2.251, 9.103, 24.517], [10.492, 3.734, 17.092], [3.996, 3.897, 22.567], [3.98, 4.309, 20.447], [0.496, 1.371, 22.76], [7.594, 4.109, 20.362], [7.672, 5.786, 19.106], [3.997, 6.618, 22.763], [9.244, 3.856, 24.521], [7.146, 8.34, 18.759], [7.501, 6.616, 22.754], [7.869, 9.164, 13.789], [5.674, 6.838, 19.026], [2.245, 2.772, 20.864], [2.251, 1.044, 24.569], [3.999, -0.102, 24.144], [2.548, 1.636, 19.121], [9.243, 6.301, 24.581], [9.272, 3.586, 18.812], [2.062, 0.108, 17.714], [9.214, 2.621, 20.895], [4.003, 9.143, 22.562], [7.497, 5.15, 24.15], [9.245, 2.486, 23.048], [5.803, 5.221, 20.483], [9.36, 5.251, 20.785], [1.113, -0.058, 15.067], [3.528, 6.629, 15.097], [7.496, -0.099, 24.148], [9.246, 7.736, 23.046], [5.6, 2.742, 21.009], [2.244, 3.853, 24.522], [9.251, 9.109, 24.514], [10.883, 5.658, 18.861], [2.276, 6.952, 19.274], [2.246, 7.734, 23.045], [2.116, 5.336, 20.644], [2.391, 8.116, 20.939], [8.317, 8.081, 15.26], [5.744, 1.049, 24.576], [5.746, 2.488, 23.048], [5.75, 7.734, 23.047], [2.24, 6.295, 24.575], [7.497, 9.146, 22.565], [0.492, 5.149, 24.151], [7.488, 9.424, 20.436], [6.005, 0.264, 20.621], [2.247, 2.486, 23.046], [3.994, 5.148, 24.153], [10.274, 9.405, 16.986], [9.245, 1.049, 24.575], [7.498, 3.894, 22.566], [8.215, 8.94, 17.077], [10.867, 8.126, 19.47], [10.374, 1.191, 14.491], [0.507, 2.615, 15.496], [9.558, 1.761, 17.374], [3.865, 4.317, 12.773], [1.132, 7.601, 11.76], [1.544, 9.345, 16.6], [5.132, 8.501, 15.781], [4.176, 2.858, 11.74], [1.894, 7.723, 17.336], [2.413, 0.123, 20.54], [4.403, 0.602, 19.049], [5.623, 7.092, 16.938], [1.845, 6.302, 14.984], [7.235, 5.006, 13.131], [9.007, 2.702, 13.692], [0.709, 1.172, 12.796], [9.354, 9.034, 12.395], [7.065, 2.299, 19.168], [9.371, 6.688, 19.381], [1.207, 5.192, 16.223], [1.412, 3.254, 18.445], [2.463, 9.552, 12.2], [3.42, 9.257, 15.85], [5.416, 2.163, 12.6], [9.119, 1.537, 19.094], [3.892, 5.724, 18.926], [7.919, 3.844, 14.475], [6.379, 9.688, 16.472], [5.871, 8.669, 14.046], [4.575, 3.304, 9.983], [6.631, 2.974, 15.107]]}, "run_times": ["melt and quench of 2 cells with the learned potential PET-MAD, 64 runs (175 atoms): 2,414 to 6,155 s each on 4 vCPUs (AMD EPYC, Intel Xeon).", "r²SCAN relaxation, 128 runs (175 atoms): 132 to 1,248 s each on 16 vCPUs (AMD EPYC, Intel Xeon).", "HSE06 single point, 4 runs (175 atoms): 655 to 1,782 s each on 16 vCPUs (AMD EPYC, Intel Xeon)."]}